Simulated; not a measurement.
{"formula": "Pt3CuB", "space_group": "R-3m", "property": "Bader charges", "method": {"name": "r²SCAN, with Bader's analysis of the density", "program": "our DFT code", "known_error": "In our tests on over 100 crystals, our DFT code's and VASP's mean charges of an element differed by 0.01 e in the median, and by about 0.3 e at most, in perchlorates, where our DFT code's match a calculation with all the electrons."}, "notes": ["A Bader charge is not an oxidation state: in a salt it's usually smaller, and in an alloy it also counts how the atoms share the space.", "Our own script averages the atoms' charges, and gives any maximum of the density on a bond between two like atoms of a non-metal or metalloid to those atoms.", "Electrons between the atoms, as in an electride, count as an atom's unless the density has a maximum there.", "The values leave out spin–orbit coupling."], "caution": "The crystal's structure or ground state is in some doubt; see the notes after the results.", "structure": {"cell": {"a": 5.51, "c": 15.778}, "sites": [["Pt", "18h", 0.1664, 0.8336, 0.4242], ["Cu", "6c", 0, 0, 0.0991], ["B", "6c", 0, 0, 0.3331]], "relaxed_in": "r²SCAN", "starting_structure": "a calculated one from the Alexandria database"}, "values": {"mean_charges_e": {"Pt": -0.31, "Cu": 0.41, "B": 0.53}, "mean_basin_volumes_Å3": {"Pt": 17.0, "Cu": 12.4, "B": 5.7}}, "ground_state": {"method": "r²SCAN", "program": "our DFT code", "energy_above_hull_meV_per_atom": 14, "magnetic_order": "none"}, "notes_on_the_results": {"notes": ["The remaining notes are on the crystal's structure and ground state.", "Another structure of this formula, one from OQMD in space group C2/m, lies 12 meV per atom below the crystal."]}, "run_times": {"this_property": ["Our DFT code, r²SCAN single point with Bader charges (10 atoms, 9×9×9 k-mesh): 37 s on 4 vCPUs (AMD EPYC)."]}}